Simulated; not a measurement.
{"formula": "Ni6OF11", "space_group": "P1", "property": "magnetic ground state among collinear orders", "method": {"name": "r²SCAN+U (U = 2.4 eV on Ni)", "program": "dft", "known_error": "On oxides and halides with a U in our tests, it told rightly whether a magnet has a net moment or is an antiferromagnet in 158 of 184, missed measured ordered moments by 0.3 μB on average, and gave an order to 10 of 11 that really have none. Its competing phases and elements may have used one too. Put on one zero, their energies agreed within 0.13 meV per atom in nine of ten, but about one magnetic run in fifty ended in another state."}, "notes": ["The moments are spins alone, and a site's is that within a sphere whose radius is about 0.4 of its atom's shortest bond.", "A label such as Ni1 counts that element's sites, in the structure's order.", "In our tests on five chlorides and bromides, the gap in r²SCAN with a U was up to 1.5 eV too narrow. We have tested no fluoride, whose gap may be several eV too narrow."], "caution": "Some of these results are doubtful; see the notes after them.", "structure": {"cell": {"a": 4.657, "b": 5.569, "c": 7.704, "alpha": 86.16, "beta": 89.64, "gamma": 89.5}, "sites": [["Ni", "1a", 0, 0, 0], ["Ni", "1a", 0.0008, 0.6644, 0.3301], ["Ni", "1a", 0.0113, 0.326, 0.6612], ["Ni", "1a", 0.4919, 0.1667, 0.3393], ["Ni", "1a", 0.4949, 0.8405, 0.6634], ["Ni", "1a", 0.5042, 0.4976, 0.996], ["O", "1a", 0.305, 0.1289, 0.5644], ["F", "1a", 0.1958, 0.2989, 0.8976], ["F", "1a", 0.1996, 0.6302, 0.5628], ["F", "1a", 0.1984, 0.9633, 0.2309], ["F", "1a", 0.3047, 0.4647, 0.2286], ["F", "1a", 0.3044, 0.7972, 0.8977], ["F", "1a", 0.6942, 0.1989, 0.1045], ["F", "1a", 0.699, 0.5343, 0.7607], ["F", "1a", 0.7023, 0.8676, 0.4323], ["F", "1a", 0.8025, 0.0351, 0.7684], ["F", "1a", 0.805, 0.6996, 0.0975], ["F", "1a", 0.8046, 0.3672, 0.4321]], "relaxed_in": "r²SCAN+U (U = 2.4 eV on Ni)", "starting_structure": "a calculated one from the Materials Project"}, "values": {"magnetic_order": "antiferromagnetic", "kind_of_order_is_decided_in_this_method": true, "net_moment_μB_per_formula_unit": 0.0, "site_moments_μB": {"Ni1": [1.75, -1.75], "Ni2": [1.74, -1.74], "Ni3": [1.79, -1.79], "Ni4": [1.78, -1.78], "Ni5": [1.78, -1.78], "Ni6": [1.75, -1.75], "O": [0.79, -0.79], "F4": [0.03, -0.03], "F5": [0.03, -0.03], "F8": [0.04, -0.04], "F9": [0.04, -0.04], "F10": [0.03, -0.03], "F11": [0.09, -0.09]}, "list_of_orders": [{"order": "the ground state's order (spins opposed in none of the Ni4–Ni5 pairs at 3.00 Å, none of the Ni1–Ni2 pairs at 3.06 Å, none of the Ni2–Ni3 pairs at 3.08 Å, all of the Ni1–Ni3 pairs at 3.08 Å, none of the Ni1–Ni6 pairs at 3.60 Å, all of the Ni2–Ni6 pairs at 3.63 Å, 2/3 of the Ni1–Ni6 pairs at 3.64 Å and all of the Ni2–Ni5 pairs at 3.65 Å)", "energy_meV_per_magnetic_atom": -16.9}, {"order": "spins opposed in none of the Ni4–Ni5 pairs at 3.00 Å, none of the Ni1–Ni2 pairs at 3.06 Å, all of the Ni2–Ni3 pairs at 3.08 Å, all of the Ni1–Ni3 pairs at 3.08 Å, all of the Ni1–Ni6 pairs at 3.60 Å, all of the Ni2–Ni6 pairs at 3.63 Å, all of the Ni1–Ni6 pairs at 3.64 Å and all of the Ni2–Ni5 pairs at 3.65 Å", "energy_meV_per_magnetic_atom": -16.0}, {"order": "spins opposed in none of the Ni4–Ni5 pairs at 3.00 Å, none of the Ni1–Ni2 pairs at 3.06 Å, all of the Ni2–Ni3 pairs at 3.08 Å, none of the Ni1–Ni3 pairs at 3.08 Å, all of the Ni1–Ni6 pairs at 3.60 Å, all of the Ni2–Ni6 pairs at 3.63 Å, all of the Ni1–Ni6 pairs at 3.64 Å and all of the Ni2–Ni5 pairs at 3.65 Å", "energy_meV_per_magnetic_atom": -15.7}, {"order": "parallel spins", "energy_meV_per_magnetic_atom": 0}, {"order": "spins opposed in all of the Ni4–Ni5 pairs at 3.00 Å, all of the Ni1–Ni2 pairs at 3.06 Å, none of the Ni2–Ni3 pairs at 3.08 Å, all of the Ni1–Ni3 pairs at 3.08 Å, none of the Ni1–Ni6 pairs at 3.60 Å, all of the Ni2–Ni6 pairs at 3.63 Å, none of the Ni1–Ni6 pairs at 3.64 Å and all of the Ni2–Ni5 pairs at 3.65 Å", "energy_meV_per_magnetic_atom": 4.7}]}, "ground_state": {"method": "r²SCAN+U", "program": "dft", "energy_above_hull_meV_per_atom": 34}, "notes_on_the_results": {"notes": ["By their coarse meshes of k-points, the list's energies can be several meV off.", "Spins are parallel out to 3.05 Å, and opposed in all of the Ni1–Ni3 pairs at 3.08 Å and in none of the Ni5–Ni6 pairs at 3.09 Å.", "This is the lowest state found from 45 collinear starts. The list's distances and energies, per Ni, are from rougher runs with fewer k-points, on the structure relaxed from parallel spins. With the two compared states relaxed and with the full k-points, this state lies 17.2 meV per Ni below parallel spins. The list leaves out further states, from −13.5 up."]}}